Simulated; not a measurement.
{"formula": "MgPtNpO6", "space_group": "P-31c", "property": "band gap", "method": {"name": "HSE06, without phonons or spin–orbit coupling", "program": "dft", "known_error": "We have no test on such magnets, and in our tests on four magnetic dioxides of actinides HSE06 missed the measured gap by 0.3 eV on average."}, "notes": ["The least direct gap is taken within one spin.", "HSE06's band edges were sought on its k-mesh, at points where the ground state's bands lie at or near their edges, and where its own levels pointed to a narrower gap. So a place that symmetry doesn't fix is usually taken from those bands, and is only rough.", "Spin–orbit coupling, which is left out, splits a partly filled f shell, and may change this gap markedly.", "Coordinates of k are in the reciprocal axes of the conventional cell.", "The remaining notes are on the crystal's structure and ground state.", "A partly filled 5f shell has several states in r²SCAN, and a calculation can end in one that is up to 0.1 eV per atom above the lowest, with another gap and another ranking of the magnetic orders.", "The ground state's moments on neptunium are the spins alone, without the orbital moments that spin–orbit coupling brings. The real moments on neptunium, and their order, may be quite different, or they may vanish.", "r²SCAN puts the filled 5f levels of neptunium too high and the empty ones too low, so the real gap may be much wider than r²SCAN's, as it was by 1.5 to 2 eV in our tests of three dioxides.", "r²SCAN can choose the wrong magnetic order, or give one to a crystal that really has none."], "caution": "The crystal's structure or ground state is in some doubt; see the notes after the results.", "values": {"band_gap_eV": 3.11, "gap_type": "indirect", "valence_top_at": "near k = (0.62, −0.29, 0.4)", "conduction_bottom_at": "near k = (0.5, 0.01, 0.29)", "least_direct_gap_eV": 3.26, "least_direct_gap_at": "near k = (0.25, 0.25, 0.33)", "band_gap_with_spin_orbit_eV": null}, "structure": {"cell": {"a": 5.192, "c": 9.214}, "sites": [["Mg", "2b", 0, 0, 0], ["Pt", "2c", "1/3", "2/3", 0.25], ["Np", "2d", "2/3", "1/3", 0.25], ["O", "12i", 0.0093, 0.3424, 0.1296]], "relaxed_in": "r²SCAN", "starting_structure": "a calculated one from the Alexandria database"}, "ground_state": {"method": "r²SCAN", "program": "dft", "energy_above_hull_meV_per_atom": 41, "band_gap_eV": 1.92, "band_gap_with_spin_orbit_eV": 1.72, "magnetic_order": "ferromagnetic", "kind_of_order_is_decided_in_this_method": false}, "notes_on_the_results": {"notes": ["Both edges belong to the majority spin.", "HSE06 with spin–orbit coupling isn't set up here for magnets. The change that the coupling makes in r²SCAN would leave a gap of 2.92 eV, but what it does to this partly filled shell there needn't hold in HSE06.", "The remaining notes are on the crystal's structure and ground state.", "The magnetic order is undecided, since the lowest states are too close to rank with confidence."]}, "run_times": {"this_property": ["HSE06 single point with band energies, 2 runs (18 atoms, 48 k-points, bands at 4 k-points, spin-polarised): 2.8 to 3.4 min each on 16 vCPUs (Intel Xeon).", "PBEsol+U single point, 2 runs (18 atoms, 18 k-points, spin-polarised): 11 to 22 s each on 4 vCPUs (Intel Xeon).", "PBEsol+U search for the lowest filling of the orbitals (18 atoms, 18 k-points, spin-polarised, light settings): 3.1 min on 4 vCPUs (Intel Xeon).", "Together these used 1.9 vCPU-hours."]}}